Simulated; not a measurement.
{"formula": "PbTiO3", "space_group": "P4mm", "property": "a dopant's or impurity's charge states, levels and formation energy", "of": {"defect": "Si on Ti's site"}, "series": ["Guests on Ti's site in PbTiO3 (P4mm)", "Si on Ti's site in different crystals"], "results": {"r²SCAN": {"method": {"name": "r²SCAN supercell at one k-point, searched from several starting structures in PBEsol, corrected for its size, and set against HSE06's band edges, with the energies of the states that are stable or nearly so from a larger supercell of 115 atoms", "program": "VASP 6.6.1 for the supercells and the alignment of the band edges, and our DFT code for the host's permittivities, gap in HSE06 and competing phases, with our own scripts for the search, the relaxations and the size correction", "known_error": "As it's run here, against 16 measured levels of s and p elements on a site (12 in Si or Ge), this method was 0.09 eV off on average, or 7% of the gap (34% at worst), where guessing mid-gap is 31% off. That passed our mark. It gave no value for 2 more. The tests of the method as it's run here weren't blind: the calculation, and our rules for which values count, were refined after results on those cases had been seen, though nothing was fitted to them. Formation energies were checked only for 8 interstitial 3d metals in Si, and were 0.43 eV (16%) from measured ones on average, and mostly too low.", "formation_energies": "They are VASP's, all raised by 0.13 eV, which is our DFT code's difference from it on single points at a charge of 0, each with its own elements. That is because VASP's PAW files here are lighter."}, "values": {"host_band_gap_in_HSE06_eV": 3.06, "stable_charges": [0], "further_charges_may_be_stable": true, "transition_levels": [], "formation_energy_with_fermi_level_at_valence_band_top_eV": {"0": 1.44}, "formation_energy_with_fermi_level_in_mid_gap_eV": 1.44, "growth_for_these_energies": {"favours_the_defect": "most", "chemical_potentials_from_elements_at_0_K_eV": {"Si": -6.96, "Ti": -7.85}, "in_equilibrium_with": ["solid PbSiO₃ from the Materials Project"]}}, "bader_charges": {"method": "Bader's partition of r²SCAN's density in our DFT code, on VASP's structures and spins, in units of e. They are usually much smaller than formal charges.", "by_the_cell's_charge": {"+2": {"guest": 3.28, "atom_that_it_replaces": 2.28, "nearest_neighbours": [{"element": "O", "count": 5, "mean_charge": -1.44, "in_the_perfect_crystal": -1.25}]}, "0": {"guest": 3.28, "atom_that_it_replaces": 2.28, "nearest_neighbours": [{"element": "O", "count": 5, "mean_charge": -1.46, "in_the_perfect_crystal": -1.25}]}}}, "second_code": {"method": "Our DFT code repeated the stable states in r²SCAN as single points on VASP's structures and spins, with its own PAW files and its own energies of the elements. It then searched each for a lower electronic state, with the spin free and the atoms held. The structures, the band edges, any change in a larger supercell and any hydrogen-like estimate are taken from the first calculation, so those aren't checked.", "formation_energy_from_the_elements_in_mid_gap": {"VASP_eV": 2.2, "dft_eV": 2.33, "difference_as_percent": 5.8}, "search_by_charge": {"+2": "It found no state more than 0.05 eV lower.", "0": "It found no state more than 0.05 eV lower."}}}, "HSE06": {"method": {"name": "HSE06 supercell at one k-point, with the atoms relaxed from where r²SCAN left them after a search in PBEsol, and corrected for its size, with r²SCAN's changes of energy in a larger supercell of 115 atoms", "program": "Our DFT code, after the semilocal runs in VASP 6.6.1, with our own scripts for the search, the relaxations and the size correction", "known_error": "As it's run here, against 18 measured levels of s and p elements on a site (13 in Si or Ge), this method was 0.08 eV off on average, or 9% of the gap (36% at worst), and mostly too high, where guessing mid-gap is 32% off. That passed our mark. The tests of the method as it's run here weren't blind: the calculation, and our rules for which values count, were refined after results on those cases had been seen, though nothing was fitted to them."}, "values": {"host_band_gap_eV": 3.12, "stable_charges": null, "transition_levels": [{"charges": "+2/0", "above_valence_band_eV": null, "below_conduction_band_eV": null}]}}, "DD-RSH-CAM": {"method": {"name": "DD-RSH-CAM supercell at one k-point, with the atoms relaxed from where r²SCAN left them after a search in PBEsol, and corrected for its size, with r²SCAN's changes of energy in a larger supercell of 115 atoms", "program": "Our DFT code, after the semilocal runs in VASP 6.6.1, with our own scripts for the search, the relaxations and the size correction", "known_error": "As it's run here, against 16 measured levels of s and p elements on a site (13 in Si or Ge), this method was 0.10 eV off on average, or 10% of the gap (42% at worst), and mostly too high, where guessing mid-gap is 31% off. That passed our mark. It gave no value for 2 more. The tests of the method as it's run here weren't blind: the calculation, and our rules for which values count, were refined after results on those cases had been seen, though nothing was fitted to them."}, "values": {"host_band_gap_eV": 3.86, "stable_charges": null, "transition_levels": [{"charges": "+2/0", "above_valence_band_eV": null, "below_conduction_band_eV": null}]}}}, "agreement": "This defect has settled charges or levels only in r²SCAN, so no other functional confirms them.", "formation_energy_from_the_elements_in_mid_gap": {"about": "The guest comes from its element at 0 K, and any atom that it replaces returns to its own, so no compound limits their chemical potentials. The Fermi level is in the middle of HSE06's gap, and each method has its own lowest charge there. The elements have r²SCAN's structures and magnetic orders in each method, but for weak moments and moves worth under 0.05 eV, and any change that r²SCAN found in a larger supercell is added in each. Unless it's noted otherwise, the r²SCAN and rev-vdW-DF2 values are VASP's, shifted by our DFT code's difference from it on single points in r²SCAN. The HSE06 value comes from the same code and supercells as its levels, with no dispersion forces. The rev-vdW-DF2 value comes from single points in VASP on r²SCAN's structures and spins, at each charge within 0.5 eV of the lowest in r²SCAN. HSE06's and rev-vdW-DF2's formation energies haven't been checked against measurements. HSE06's value rests on elemental Ti, and a hybrid is poorly suited to a metal with partly filled d bands.", "r²SCAN": {"program": "VASP, shifted towards our DFT code", "charge": 0, "energy_eV": 2.33}, "HSE06": {"program": "our DFT code", "charge": 0, "energy_eV": 2.42, "by_charge_with_fermi_level_at_valence_band_top_eV": {"0": 2.42}}, "rev-vdW-DF2": {"program": "VASP, shifted towards our DFT code", "charge": 0, "energy_eV": 2.12}, "agreement": {"on_the_sign": "they agree", "spread_eV": 0.3, "spread_as_percent_of_the_mean_size": 13}}, "explaining_quantities": {"about": "These are for the first supercell, and the charges that came out stable, except those whose energy is only an estimate. Each functional relaxes from the last one's structure, and stops once it's predicted to gain under 8 meV more (16 in r²SCAN, after its first step), so distances may be a few hundredths of an Å off its own minimum, or still the last one's. One k-point can split bonds that should be equal, by as much as 6% for a soft centre in a narrow gap, and so a splitting of that size doesn't show a real distortion. A guest's move off its site may be false too. Orbitals are Kohn–Sham ones at the supercell's one k-point, which misses the band edges, and count from that functional's own valence-band top with no correction for the cell's charge, so they aren't transition levels. The nearest atoms needn't all be bonded.", "host_band_edges_on_r²SCAN's_structure_with_the_mean_potentials_aligned": {"r²SCAN": {"valence_band_top_eV": 0.0, "conduction_band_bottom_eV": 2.14}, "HSE06": {"valence_band_top_eV": -0.37, "conduction_band_bottom_eV": 2.69}}, "host_static_permittivity_in_r²SCAN_principal_values": [16.8, 52.2, 52.2], "r²SCAN": {"moments_and_shares": "within VASP's atomic spheres", "nearest_atoms_of_the_replaced_atom_Å": {"O": [1.76, 1.97, 1.97, 1.97, 1.97]}, "by_charge": {"+2": {"is_settled": false, "nearest_atoms_Å": {"O": [1.65, 1.78, 1.82, 1.82, 1.85]}, "guest_off_its_site_Å": 0.03, "largest_move_of_a_host_atom_Å": 0.54, "the_cell's_moment_μB": 0, "highest_filled_orbital": {"eV": -0.5, "percent_on_the_guest": 0}, "lowest_empty_orbital": {"eV": 0.56, "percent_on_the_guest": 0}}, "0": {"nearest_atoms_Å": {"O": [1.65, 1.81, 1.82, 1.82, 1.82]}, "guest_off_its_site_Å": 0.04, "largest_move_of_a_host_atom_Å": 0.17, "the_cell's_moment_μB": 0, "highest_filled_orbital": {"eV": -0.47, "percent_on_the_guest": 0}, "lowest_empty_orbital": {"eV": 2.14, "percent_on_the_guest": 0}}}}, "HSE06": {"moments_and_shares": "Hirshfeld's and Voronoi's, in our DFT code", "nearest_atoms_of_the_replaced_atom_Å": {"O": [1.72, 1.98, 1.98, 1.98, 1.98]}, "by_charge": {"+2": {"is_settled": false, "nearest_atoms_Å": {"O": [1.63, 1.78, 1.81, 1.83, 1.86]}, "guest_off_its_site_Å": 0.02, "largest_move_of_a_host_atom_Å": 0.59, "the_cell's_moment_μB": 0, "highest_filled_orbital": {"eV": -0.58, "percent_on_the_guest": 0}, "lowest_empty_orbital": {"eV": 1.38, "percent_on_the_guest": 0}}, "0": {"is_settled": false, "nearest_atoms_Å": {"O": [1.63, 1.82, 1.82, 1.82, 1.83]}, "guest_off_its_site_Å": 0.05, "largest_move_of_a_host_atom_Å": 0.17, "the_cell's_moment_μB": 0, "highest_filled_orbital": {"eV": -0.49, "percent_on_the_guest": 0}, "lowest_empty_orbital": {"eV": 3.15, "percent_on_the_guest": 0}}}}, "DD-RSH-CAM": {"moments_and_shares": "Hirshfeld's and Voronoi's, in our DFT code", "nearest_atoms_of_the_replaced_atom_Å": {"O": [1.71, 1.98, 1.98, 1.98, 1.98]}, "by_charge": {"+2": {"is_settled": false, "nearest_atoms_Å": {"O": [1.62, 1.77, 1.81, 1.83, 1.86]}, "guest_off_its_site_Å": 0.02, "largest_move_of_a_host_atom_Å": 0.6, "the_cell's_moment_μB": 0, "highest_filled_orbital": {"eV": -0.57, "percent_on_the_guest": 0}, "lowest_empty_orbital": {"eV": 1.93, "percent_on_the_guest": 0}}, "0": {"is_settled": false, "nearest_atoms_Å": {"O": [1.62, 1.82, 1.82, 1.82, 1.82]}, "guest_off_its_site_Å": 0.04, "largest_move_of_a_host_atom_Å": 0.17, "the_cell's_moment_μB": 0, "highest_filled_orbital": {"eV": -0.48, "percent_on_the_guest": 0}, "lowest_empty_orbital": {"eV": 3.89, "percent_on_the_guest": 0}}}}}, "structure": {"host": {"relaxed_in": "r²SCAN", "relaxed_by": "our DFT code", "cell": {"a": 3.842, "c": 4.483}, "sites": [["Pb", "1a", 0, 0, 0], ["Ti", "1b", 0.5, 0.5, 0.4515], ["O", "1b", 0.5, 0.5, 0.8398], ["O", "2c", 0.5, 0, 0.3487]], "starting_structure": "a measured one from the Crystallography Open Database"}, "defect_in_r²SCAN": {"supercell_vectors_Å": [[7.685, -3.842, 4.483], [3.842, 7.685, -4.483], [-3.842, 7.685, 4.483]], "the_16_nearest_atoms_from_the_guest_by_charge_Å": {"+2, not settled": [["O", -0.04, -0.02, 1.64], ["O", -0.01, 1.72, -0.46], ["O", 1.77, -0.05, -0.42], ["O", -0.04, -1.76, -0.48], ["O", -1.78, -0.03, -0.47], ["O", -0.36, -0.37, -2.92], ["Pb", -1.88, -1.9, -1.87], ["Pb", 1.91, 1.91, -2.02], ["Pb", -1.89, 1.87, -2.07], ["Pb", 1.87, -1.91, -2.07], ["Pb", 1.88, 1.87, 2.17], ["Pb", -1.89, 1.84, 2.37], ["Pb", 1.89, -1.9, 2.37], ["Pb", -1.88, -1.9, 2.42], ["Ti", 3.81, -0.03, -0.06], ["Ti", -3.82, 0.04, -0.01]], "0": [["O", 0.0, 0.0, 1.65], ["O", -1.76, 0.0, -0.45], ["O", 0.01, -1.76, -0.44], ["O", 1.76, 0.0, -0.44], ["O", 0.0, 1.76, -0.45], ["O", 0.02, 0.0, -2.87], ["Pb", -1.87, -1.88, -2.07], ["Pb", -1.88, 1.88, -2.08], ["Pb", 1.87, -1.88, -2.08], ["Pb", 1.88, 1.89, -2.07], ["Pb", 1.87, 1.87, 2.36], ["Pb", -1.89, 1.89, 2.39], ["Pb", 1.88, -1.9, 2.39], ["Pb", -1.89, -1.89, 2.39], ["Ti", 3.79, 0.0, -0.05], ["Ti", -3.79, 0.01, -0.05]]}}}, "notes": {"on all the methods": ["Charges from +2 to −2 were calculated, in a supercell of 60 atoms whose images lie 9.7 Å apart. There, at one mean-value k-point, away from Γ, VASP relaxed 35 defect structures with PBEsol, and then, with r²SCAN, the best at each charge that the defect held. A relaxation stops, often at its first step in the second functional, once it is predicted to gain under 4 meV more in the first or 8 meV in the second (16 after its first step), and that gain is counted. One that runs out of steps may have up to 50 meV left. The size correction (after Kumagai and Oba) uses a static permittivity of 17 to 52 by axis. Of the structures in PBEsol, 16 began from random distortions, at charges of +2 and 0, and four of these came to no usable end. Where PBEsol left other forms near the best there, the lowest few were relaxed in r²SCAN too. That stage, with its finds carried to nearby charges, lowered the first supercell's own state by 0.13 eV at +2. Since the first supercell's size can decide between close structures, two more of them, at a charge of +2, were relaxed in r²SCAN in a larger one too. No clearly lower state came of that.", "An electron that might trap itself beside it wasn't sought.", "This Si has no valence electron left to give once the defect's charge is 0, so at +2 the further holes are on the host's atoms.", "Only the nearest neighbours are listed, so longer bonds may be left out.", "Every value leaves out spin–orbit coupling, which in r²SCAN narrows the host's gap by 0.02 eV (1%).", "The host was relaxed with its symmetry kept. On a coarser k-mesh that both codes took, VASP's gap with the supercell's PAW files differs from our DFT code's in HSE06 by −0.065 eV (−2.1%), and in DD-RSH-CAM by −0.062 eV (−1.7%). The conduction-band bottom is set by our DFT code's gap, so depths below it from VASP's cells would change by as much against VASP's own.", "DD-RSH-CAM's share of exact exchange comes from the electronic permittivity in r²SCAN, and wasn't made self-consistent. Fitted to the screening in the random-phase approximation on r²SCAN's bands, its inverse range is 1.40 Å⁻¹.", "The search can still miss a lower structure. In 91 settled defects of a random sample, twelve further random starting structures at each charge that they held lowered the least energy at some Fermi level by over 0.1 eV in 11, in r²SCAN's first supercell. The median of those falls was 0.4 eV (17% of the gap), and the largest 1.9 eV. Counting unstable charges too, 27 of 424 states fell by over 0.1 eV. This record's values include no such further random structures.", "At a charge of +2, the stage with random starts replaced the search's earlier state, for a gain of under 0.5 eV. That earlier state may not have gone on to any larger supercell or hybrid, where it could be the lower. ", "To scale any error here, 0.1 eV is 3.3% of this crystal's gap in HSE06. The tests and other runs of ours that the methods' notes cite mostly used earlier builds of the programs."], "on r²SCAN": ["Aligned by the mean electrostatic potential, HSE06's valence-band top lies 0.37 eV below r²SCAN's, and its conduction-band bottom 0.55 eV above r²SCAN's, whose gap is 2.14 eV with the supercell's settings. Unless it is said below, a deep level stays put while those edges move, so its depth changes by that edge's shift.", "With r²SCAN, VASP also relaxed the states that are stable or nearly so in a larger supercell, of 115 atoms whose images lie 12.2 Å apart, and corrected them likewise. That changed their energies by −0.08 eV at +2, +0.03 eV at +1 with the hole trapped, +0.02 eV at +1 with the hole trapped in another way and −0.03 eV at 0. In the larger cell the hole gains nothing by trapping itself. The results include those changes, while the structures are the first cell's. Any other charge takes the change of the nearest one that was repeated without a trapped carrier. Counting from the valence-band top, the first cell alone gave (+1/0) at 0.05 eV.", "At a charge of 0, it has 5 O at 1.65 to 1.82 Å, where Ti had 5 O at 1.74 to 1.98 Å. At a charge of +2, it has 5 O at 1.65 to 1.85 Å, where Ti had 5 O at 1.74 to 1.98 Å.", "These further numbers aren't settled. With a calculated band mass of 1 free-electron masses, a hydrogen-like model would bind the electron at a charge of +1 by roughly 0.043 eV.", "At a charge of +2, but for the move of the valence-band top to HSE06's, holes are bound hardly more deeply than in the perfect crystal, if at all, and may lie on the host. So that charge isn't counted. Whether a charge more positive than 0 is stable isn't known, since that turns on an energy that this method can't give.", "These numbers aren't settled, and are only for information. With the Fermi level at the valence-band top, the formation energy came out at 1.36 eV at a charge of +2. Counted from the valence-band top, the runs put the level (+2/0) at 0.04 eV.", "O₂ is taken as no richer than at 1000 K and 1 bar, and all else is at 0 K.", "In such a compound of Pb and Ti, HSE06's gap may be too wide as well as too narrow, and the levels' depths err with it. The edges' error also passes into the formation energies of charged states, and of those with a shallow or localised carrier.", "The chemical potentials rest on energies at 0 K in r²SCAN, by our DFT code, of the elements, the host and any competing phases, each relaxed within its symmetry and searched for lower magnetic states in small cells. Those phases were picked from lists of known and predicted crystals by earlier calculations and learned potentials' estimates, so one may have been missed. Unmeasured cells that seem to be only the host with a little of the guest weren't counted.", "The formation energy depends only on the difference between the two chemical potentials, and other pairs may give the same.", "Between the charges +2 and 0 this Si's Bader charge changes by only 0.01 e, so the carriers that make that difference probably lie mostly on the host's atoms."], "on HSE06": ["Our DFT code then relaxed the perfect cell and three of the defect's structures in HSE06, on the same lattice. The perfect cell's atoms moved by up to 0.04 Å, which gained 0.22 eV, and the defect's structures were given the same moves beforehand. The valence-band top and the gap of 3.12 eV are HSE06's by our DFT code for the crystal's own cell, whose atoms were relaxed likewise, but on a k-mesh and with its symmetry kept. That widened the gap by 0.06 eV.", "The study in r²SCAN has these doubts. At a charge of +2, but for the move of the valence-band top to HSE06's, holes are bound hardly more deeply than in the perfect crystal, if at all, and may lie on the host. So that charge isn't counted. Whether a charge more positive than 0 is stable isn't known, since that turns on an energy that this method can't give. The hybrid started only from its structures, so a level beside a charge of +2 isn't settled here either.", "At each structure's end our DFT code searched for a lower electronic state, with the net spin free. The atoms were held in that search, so it can miss a state that is lower only once they have moved. For the states that count it found none more than 0.03 eV lower.", "With r²SCAN, VASP also relaxed the states that are stable or nearly so in a larger supercell, of 115 atoms whose images lie 12.2 Å apart, and corrected them likewise. That changed their energies by −0.08 eV at +2, +0.03 eV at +1 and −0.03 eV at 0. In the larger cell the hole gains nothing by trapping itself. HSE06 wasn't run in that cell, and its energies at those charges are given the same changes. Any other charge takes the change of the nearest one that was repeated without a trapped carrier. Where its own hole is spread and not trapped, that state takes the change of the one without it.", "As the Fermi level rises through the gap, the defect's charge seems to go from +2 to 0. (+2/0) isn't settled, and came out 0.01 eV above the valence-band top and 3.11 eV below the conduction-band bottom. It takes more than one electron at once (negative U), and there the charge +1 lies 0.36 eV higher. No negative state was found to be stable in the gap.", "Counting from the valence-band top, the study from r²SCAN's energies, in HSE06's gap of 3.06 eV on r²SCAN's structure, has (+2/0) unsettled at 0.04 eV. Not all of that study's levels are settled.", "At a charge of 0, it has 5 O at 1.63 to 1.83 Å, where Ti had 5 O at 1.70 to 1.98 Å. At a charge of +2, it has 5 O at 1.63 to 1.86 Å, where Ti had 5 O at 1.70 to 1.98 Å.", "The defect's own relaxation in HSE06 gained 0.08 eV at +2, 0.05 eV at +1 and 0.02 eV at 0.", "The following capture's numbers are only for information, and aren't settled, since one of its two states isn't counted as stable. At a charge of +2 the defect can capture an electron from the conduction-band bottom, which frees 2.74 eV. The atoms then move, by 7.6 amu^½ Å in mass-weighted distance, and give 1.05 eV to phonons, so the emission peaks at 1.70 eV. Of that relaxation, 0.14 eV is the correction for the cell's size, mostly for the ions' polarisation beyond it. The motion and its forces are only those within the cell. By the forces that set off that motion, the phonons' mean energy is 54 meV, and so the Huang–Rhys factor is 19. That makes the band 0.56 eV wide at half its height in the cold, and 0.63 eV at 300 K. The two states' parabolas cross 0.69 eV up, which is the classical barrier to capture without light. Any error in HSE06's gap passes into these energies. This capture is at the level (+2/+1), 0.37 eV above the valence-band top and 2.74 eV below the conduction-band bottom. That isn't among the levels above, since the state at a charge of +1 misses being stable by 0.36 eV where it comes nearest. In that state, with one unpaired electron and 58% of the atoms' spin on one O, it has 5 O at 1.64 to 1.80 Å, where Ti had 5 O at 1.70 to 1.98 Å.", "That near the valence-band top, and at so high a charge, (+2/0) may not lie in the gap at all, given the error of the correction for the cell's size.", "In such a compound of Pb and Ti, HSE06's gap may be too wide as well as too narrow, and the levels' depths err with it."], "on DD-RSH-CAM": ["Our DFT code then relaxed the perfect cell and three of the defect's structures in DD-RSH-CAM, on the same lattice. The perfect cell's atoms moved by up to 0.05 Å, which gained 0.43 eV, and the defect's structures were given the same moves beforehand. The valence-band top and the gap of 3.86 eV are DD-RSH-CAM's by our DFT code for the crystal's own cell, whose atoms were relaxed likewise, but on a k-mesh and with its symmetry kept. That widened the gap by 0.10 eV. DD-RSH-CAM's share of exact exchange falls from 100% at short range to 17% at long range, which is the inverse of the crystal's electronic permittivity, and is half way between at 0.3 Å. Where a band edge is made of d levels whose shell isn't full, DD-RSH-CAM's gap can be far too wide: by 1 to 3 eV in the monoxides from MnO to NiO (Liu et al., 2020, J. Phys.: Condens. Matter 32, 015502). In our tests it is 0.7 eV too wide in TiO₂, whose shell is empty, and in LiCoO₂, whose cobalt has no moment, it is 6.5 eV where HSE06 gives 4.2.", "The study in r²SCAN has these doubts. At a charge of +2, but for the move of the valence-band top to HSE06's, holes are bound hardly more deeply than in the perfect crystal, if at all, and may lie on the host. So that charge isn't counted. Whether a charge more positive than 0 is stable isn't known, since that turns on an energy that this method can't give. The hybrid started only from its structures, so a level beside a charge of +2 isn't settled here either.", "At each structure's end our DFT code searched for a lower electronic state, with the net spin free. The atoms were held in that search, so it can miss a state that is lower only once they have moved. For the states that count it found none more than 0.03 eV lower.", "With r²SCAN, VASP also relaxed the states that are stable or nearly so in a larger supercell, of 115 atoms whose images lie 12.2 Å apart, and corrected them likewise. That changed their energies by −0.08 eV at +2, +0.03 eV at +1 and −0.03 eV at 0. In the larger cell the hole gains nothing by trapping itself. DD-RSH-CAM wasn't run in that cell, and its energies at those charges are given the same changes. Any other charge takes the change of the nearest one that was repeated without a trapped carrier. Where its own hole is spread and not trapped, that state takes the change of the one without it.", "As the Fermi level rises through the gap, the defect's charge seems to go from +2 to 0. (+2/0) isn't settled, and came out 0.28 eV above the valence-band top and 3.58 eV below the conduction-band bottom. It takes more than one electron at once (negative U), and there the charge +1 lies 0.21 eV higher. No negative state was found to be stable in the gap.", "Counting from the valence-band top, the study from r²SCAN's energies, in HSE06's gap of 3.1 eV, has (+2/0) unsettled at 0.04 eV. Not all of that study's levels are settled.", "At a charge of 0, it has 5 O at 1.62 to 1.82 Å, where Ti had 5 O at 1.69 to 1.98 Å. At a charge of +2, it has 5 O at 1.62 to 1.86 Å, where Ti had 5 O at 1.69 to 1.98 Å.", "The defect's own relaxation in DD-RSH-CAM gained 0.13 eV at +2, 0.14 eV at +1 and 0.03 eV at 0.", "The following capture's numbers are only for information, and aren't settled, since one of its two states isn't counted as stable. At a charge of +2 the defect can capture an electron from the conduction-band bottom, which frees 3.37 eV. The atoms then move, by 7.6 amu^½ Å in mass-weighted distance, and give 1.27 eV to phonons, so the emission peaks at 2.10 eV. Of that relaxation, 0.14 eV is the correction for the cell's size, mostly for the ions' polarisation beyond it. The motion and its forces are only those within the cell. By the forces that set off that motion, the phonons' mean energy is 51 meV, and so the Huang–Rhys factor is 25. That makes the band 0.60 eV wide at half its height in the cold, and 0.69 eV at 300 K. The two states' parabolas cross 0.86 eV up, which is the classical barrier to capture without light. Any error in DD-RSH-CAM's gap passes into these energies. This capture is at the level (+2/+1), 0.49 eV above the valence-band top and 3.37 eV below the conduction-band bottom. That isn't among the levels above, since the state at a charge of +1 misses being stable by 0.21 eV where it comes nearest. In that state, with one unpaired electron and 72% of the atoms' spin on one O, it has 5 O at 1.62 to 1.82 Å, where Ti had 5 O at 1.69 to 1.98 Å.", "That near the valence-band top, and at so high a charge, (+2/0) may not lie in the gap at all, given the error of the correction for the cell's size."]}, "run_times": ["HSE06 single point, with a search for lower states, in our DFT code, 2 runs (60 atoms): 262 to 396 s each on 8 vCPUs (AMD EPYC).", "HSE06 relaxation, with a search for lower states, in our DFT code, 4 runs (60 atoms): 192 to 1,053 s each on 8 vCPUs (AMD EPYC, Intel Xeon).", "HSE06 band edges of the host in our DFT code (5 atoms): 8 s on 16 vCPUs (AMD EPYC).", "HSE06 relaxation of the host's own cell in our DFT code (5 atoms): 46 s on 8 vCPUs (Intel Xeon).", "HSE06 band edges of the host in our DFT code (5 atoms): 23 s on 8 vCPUs (Intel Xeon).", "DD-RSH-CAM single point, with a search for lower states, in our DFT code, 2 runs (60 atoms): 433 to 624 s each on 8 vCPUs (AMD EPYC, Intel Xeon).", "DD-RSH-CAM relaxation, with a search for lower states, in our DFT code, 4 runs (60 atoms): 430 to 1,960 s each on 8 vCPUs (AMD EPYC, Intel Xeon).", "DD-RSH-CAM band edges of the host in our DFT code (5 atoms): 13 s on 16 vCPUs (AMD EPYC).", "DD-RSH-CAM relaxation of the host's own cell in our DFT code (5 atoms): 74 s on 8 vCPUs (Intel Xeon).", "DD-RSH-CAM band edges of the host in our DFT code (5 atoms): 29 s on 8 vCPUs (AMD EPYC).", "HSE06 single point of a reference in our DFT code, 2 runs (2 atoms): 11 to 37 s each on 8 vCPUs (AMD EPYC).", "r²SCAN single point, with a search for lower states, in our DFT code, 3 runs (60 atoms): 57 to 141 s each on 8 vCPUs (Intel Xeon).", "r²SCAN single point of a reference in our DFT code, 2 runs (2 atoms): 3 to 6 s each on 8 vCPUs (AMD EPYC)."]}